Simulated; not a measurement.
{"formula": "Sr3TcO6", "space_group": "P2_1/c", "property": "electric field gradients and quadrupole couplings", "method": {"name": "r²SCAN", "program": "dft", "known_error": "In our tests on 74 crystals, none a known magnet or with a U, 83 quadrupole couplings lay typically 10% from the measured ones, but small ones can be far off, and in four salts with nearly degenerate d orbitals Fe's Mössbauer splittings were mostly 1.6 to 3 times too large."}, "notes": ["The gradients are for atoms at rest. Vzz is the tensor's principal value of largest size. A coupling is the size of eQVzz/h, for the isotope's tabulated quadrupole moment Q (Stone, IAEA, INDC(NDS)-0833, 2021). A site's number counts its element's sites in the structure's order.", "The gradients are those of the magnetic state, whose order, uneven filling of the orbitals or slight distortion can give a site a gradient or an asymmetry that the structure's symmetry forbids. Where it makes a site's atoms differ, the largest is given. An NQR line leaves out the hyperfine field of that order, which would split it.", "The remaining notes are on the crystal's structure and ground state.", "Without a U, r²SCAN can turn an insulating oxide or halide with moments into a metal.", "r²SCAN can give a metal moments that are too large, or that the real one lacks, and can choose the wrong order."], "caution": "Some of these results are doubtful; see the notes after them.", "structure": {"cell": {"a": 5.767, "b": 6.055, "c": 10.107, "beta": 124.24}, "sites": [["Sr", "2a", 0, 0, 0], ["Sr", "4e", 0.2597, 0.0541, 0.7475], ["Tc", "2d", 0.5, 0, 0.5], ["O", "4e", 0.183, 0.0452, 0.2812], ["O", "4e", 0.2729, 0.6681, 0.041], ["O", "4e", 0.3959, 0.2331, 0.0627]], "relaxed_in": "r²SCAN", "starting_structure": "a calculated one from the Open Quantum Materials Database"}, "values": {"sites": {"Sr1": {"Vzz_1e21_V_per_m2": -2.7, "asymmetry": 0.41, "isotope": "87Sr", "quadrupole_coupling_size_MHz": 19.9, "highest_NQR_line_MHz": 3.27}, "Sr2": {"Vzz_1e21_V_per_m2": -5.71, "asymmetry": 0.57, "isotope": "87Sr", "quadrupole_coupling_size_MHz": 42.1, "highest_NQR_line_MHz": 6.82}, "Tc": {"Vzz_1e21_V_per_m2": 8.51, "asymmetry": 0.28, "isotope": "99Tc", "quadrupole_coupling_size_MHz": 26.5, "highest_NQR_line_MHz": 4.39}, "O1": {"Vzz_1e21_V_per_m2": -3.38, "asymmetry": 0.9, "Vzz_axis": "at 86° to its shortest bond (to Tc)", "isotope": "17O", "quadrupole_coupling_size_MHz": 2.09, "highest_NQR_line_MHz": 0.561}, "O2": {"Vzz_1e21_V_per_m2": -1.07, "asymmetry": 0.27, "Vzz_axis": "at 81° to its shortest bond (to Tc)", "isotope": "17O", "quadrupole_coupling_size_MHz": 0.66, "highest_NQR_line_MHz": 0.195}, "O3": {"Vzz_1e21_V_per_m2": -3.81, "asymmetry": 0.66, "Vzz_axis": "at 87° to its shortest bond (to Tc)", "isotope": "17O", "quadrupole_coupling_size_MHz": 2.36, "highest_NQR_line_MHz": 0.659}}}, "ground_state": {"method": "r²SCAN", "program": "dft", "energy_above_hull_meV_per_atom": 24, "magnetic_order": "ferromagnetic", "kind_of_order_is_decided_in_this_method": false}, "notes_on_the_results": {"notes": ["By Löwdin's projections, O1's p orbital along the axis of Vzz holds 1.71 electrons, and the two across it 1.61 each on average; O2's p orbital along the axis of Vzz holds 1.64 electrons, and the two across it 1.62 each on average; O3's p orbital along the axis of Vzz holds 1.71 electrons, and the two across it 1.61 each on average. These counts move charge from anions to cations, so they compare only between sites with like neighbours, and to about 0.03 electron. In our tests an imbalance of under 0.2 electron followed the gradient poorly.", "At Sr1, Sr2 and Tc, a coarser mesh of k-points may change the gradient by up to a quarter, or by 0.04 × 10²¹ V/m² where it is small.", "Where the asymmetry is near 1, Vzz's sign and axis say little.", "The remaining notes are on the crystal's structure and ground state.", "Another structure of this formula, one built by analogy with a form of Sr₃WO₆, in space group P1, lies 24 meV per atom below the crystal.", "The magnetic order is undecided, since the lowest states are too close to rank with confidence."]}, "run_times": {"this_property": ["r²SCAN single point with electric field gradients, 2 runs (20 atoms, spin-polarised): 1.9 min (288 k-points) and 4.6 min (672 k-points) on 16 vCPUs (Intel Xeon).", "r²SCAN single point (20 atoms, 384 k-points, spin-polarised): 2.5 min on 16 vCPUs (Intel Xeon).", "Together these used 2.4 vCPU-hours."]}}